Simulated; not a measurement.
{"formula": "Y5Ga2Te", "space_group": "I4/mcm", "property": "magnetic moments under pressure", "method": {"name": "r²SCAN, from cells of slightly less and more volume with the shape and atoms relaxed, at 0 K", "program": "dft", "known_error": "In our tests of r²SCAN on three strongly magnetic metals, the net moment's fall with pressure was within 12% of the measured one in two of them, but three times too small in YFe₂, and in 29 crystals whose d ln m/d ln V was 1 or more, another meta-GGA found no magnetic order in half, and typically differed by a factor of two in the rest."}, "notes": ["The values leave out spin–orbit coupling.", "The remaining notes are on the crystal's structure and ground state.", "r²SCAN can give a metal moments that are too large, or that the real one lacks, and can choose the wrong order."], "values": {"log_moment_slope_with_log_volume": 0.27, "hydrostatic_bulk_modulus_GPa": 61.4}, "structure": {"cell": {"a": 7.747, "c": 14.178}, "sites": [["Y", "4c", 0, 0, 0], ["Y", "16l", 0.1644, 0.6644, 0.1424], ["Ga", "8h", 0.3718, 0.8718, 0], ["Te", "4a", 0, 0, 0.25]], "relaxed_in": "r²SCAN", "starting_structure": "a calculated one from the Alexandria database"}, "ground_state": {"method": "r²SCAN", "program": "dft", "energy_above_hull_meV_per_atom": 41, "magnetic_order": "ferromagnetic"}, "notes_on_the_results": {"notes": ["With 2% less and more volume (steps of 0.02 in ln V), and the shape and atoms relaxed, in the same magnetic order, the pressure changes by +1.27 and −1.18 GPa, which is a bulk modulus of 61.4 GPa. Each 1% of volume changes a by 0.30% and c by 0.40%.", "The integral of the spin density's size, which is 0.44 μB per atom, changes by −0.57% when squeezed and by +0.50% when stretched, so d ln m/d ln V is 0.27. The net moment changes by −0.004 and +0.001 μB per formula unit."]}, "run_times": {"this_property": ["r²SCAN relaxation in a fixed cell, 7 runs (16 atoms, 200 k-points, spin-polarised): from 45 s (2 steps) to 71 s (3 steps) on 16 vCPUs (Intel Xeon), summing to 6.1 min."]}}